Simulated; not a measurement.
{"material": "amorphous Ge₄₃Si₂₁S₃₆", "nominal_atomic_percent": {"Ge": 43.0, "S": 36.0, "Si": 21.0}, "how_its_cells_were_made": "A learned potential (a NEP) cooled 6 melts of about 100 atoms (starting temperature 1200 K) at 0.7 K/ps, under 0.3 GPa, and another, PET-MAD, annealed them. VASP, in r²SCAN+rVV10 without spin, then relaxed each glass's atoms and volume at 0 K. The melts were cooled under a load, which was chosen to bring six trial glasses near their measured densities. So fast a quench leaves more disorder than a real glass has, and the composition may really crystallise or unmix.", "cell": "Number 4 of 6. One cell's values scatter about the glass's.", "atoms_in_the_cell": {"Ge": 43, "S": 36, "Si": 21}, "structure": {"method": "A learned potential's quench, last relaxed in r²SCAN+rVV10 by our DFT code.", "cubic_cell_side_angstrom": 13.437, "positions_angstrom": {"Ge": [[12.38, 5.99, 12.32], [12.14, 11.7, 8.47], [8.57, 5.94, 10.69], [12.98, 1.95, 9.58], [3.07, 7.0, 10.87], [3.62, 8.17, 5.89], [10.89, 7.02, 0.65], [8.1, 10.91, 10.78], [6.09, 12.21, 10.55], [4.54, 10.46, 9.75], [9.91, 3.53, 7.47], [2.09, 10.64, 9.8], [12.82, 7.31, 10.3], [8.03, 9.58, 12.92], [13.35, 0.41, 11.5], [11.61, 8.87, 2.26], [10.24, 3.31, 0.16], [10.85, 8.61, 10.7], [5.98, 5.03, 11.2], [11.53, 3.96, 9.37], [9.32, 7.57, 12.29], [10.04, 12.71, 1.19], [1.56, 6.4, 2.21], [1.28, 8.63, 11.03], [0.76, 4.97, 0.17], [11.59, 10.33, 12.22], [10.5, 4.56, 11.49], [10.08, 10.32, 0.71], [5.26, 9.39, 7.55], [5.92, 0.65, 6.51], [9.16, 9.34, 9.16], [3.08, 4.73, 11.99], [8.36, 7.09, 8.41], [9.16, 1.01, 13.18], [9.41, 12.99, 11.17], [13.03, 5.75, 8.38], [0.48, 10.08, 12.86], [9.97, 1.11, 7.4], [10.57, 10.2, 7.46], [11.89, 8.63, 5.87], [9.95, 5.13, 1.88], [11.66, 12.28, 10.82], [12.64, 3.08, 0.91]], "S": [[1.86, 3.72, 10.23], [6.38, 4.49, 3.08], [10.07, 11.16, 4.24], [1.46, 11.39, 5.88], [7.06, 0.67, 0.56], [4.35, 3.44, 7.71], [11.16, 6.63, 7.09], [6.87, 2.82, 11.4], [4.49, 8.59, 0.7], [8.69, 0.99, 4.28], [12.5, 2.86, 3.19], [13.13, 6.32, 3.75], [5.9, 0.57, 8.98], [4.52, 12.0, 0.38], [6.39, 5.92, 13.33], [2.85, 6.62, 8.59], [0.36, 9.44, 1.56], [7.59, 3.64, 7.91], [4.02, 1.28, 12.05], [0.39, 8.65, 7.26], [4.52, 9.5, 3.89], [4.89, 11.97, 6.02], [8.64, 6.24, 5.16], [9.28, 1.28, 9.63], [7.46, 7.9, 2.56], [6.04, 7.5, 8.84], [1.81, 0.57, 1.26], [7.39, 9.68, 6.01], [2.26, 0.64, 8.04], [2.78, 1.28, 4.9], [12.97, 0.86, 5.79], [6.89, 11.67, 2.94], [3.01, 4.73, 3.11], [5.04, 6.36, 5.63], [1.33, 3.87, 6.82], [12.24, 12.88, 1.72]], "Si": [[2.91, 13.18, 13.06], [1.49, 0.05, 6.13], [9.03, 11.26, 6.09], [8.25, 0.03, 6.18], [10.42, 5.13, 5.65], [0.74, 10.66, 7.81], [5.14, 8.29, 10.7], [1.47, 12.03, 11.68], [12.23, 0.48, 7.76], [5.31, 7.88, 2.55], [6.15, 8.01, 12.85], [8.85, 12.59, 3.23], [6.07, 10.82, 4.71], [2.8, 2.32, 6.78], [8.01, 5.85, 3.13], [5.6, 13.4, 12.61], [11.67, 4.78, 3.58], [4.74, 5.81, 3.59], [13.26, 0.84, 0.45], [2.6, 4.53, 8.41], [7.32, 2.19, 9.45]]}}, "density": {"method": "The volume that VASP's r²SCAN+rVV10 gave after the learned potential's quench.", "known_error": "It was about 4% under the measured density in 32 chalcogenide glasses and films.", "g_per_cm3": 3.33}, "thermal_conductivity": {"method": "Calculated by the harmonic theory of Allen and Feldman, in r²SCAN+rVV10 without spin, by our plane-wave PAW DFT code. That relaxed the cell's atoms again at its volume, to 0.003 eV/Å, and found its force constants by perturbation theory, at 300 eV and Γ. They were interpolated to 4×4×4 wavevectors. The long-ranged forces of the Born charges are left out in this cell, where the filled and empty levels at that k-point, which may be a defect's, lie within 0.5 eV, and the levels there are smeared by 0.05 eV. A mode's diffusivity sums its couplings to the others by the heat flux, and we gave that sum's delta function a Gaussian's standard deviation of 0.67 meV, which is four spacings of the lower half of the modes. The modes have Bose–Einstein statistics, and the structure is frozen at every temperature. Anharmonicity, the long free paths of sound waves, any electrons' heat and a film's interfaces are left out.", "known_error": "It usually reads low, and it failed its check on changes. For about 35 chalcogenide glasses and films at room temperature, it gave a median of about 0.75 of the measured value, and 0.6 to 1.15 for eight in ten. Most bulk selenides read about 0.7, as did Ge₂Sb₂Te₅, the best-measured film, while one laboratory's films and two Te-rich glasses mostly read high. It followed the changes among bulk Ge–Ga–Se glasses, but among like tellurides it did worse than assuming none. Other temperatures are unchecked, and many such glasses soften or crystallise below 600 K.", "at_300_k_w_per_m_k": 0.245, "along_x_y_and_z_at_300_k_w_per_m_k": [0.269, 0.245, 0.22], "by_temperature_w_per_m_k": {"100 K": 0.2, "150 K": 0.224, "200 K": 0.235, "250 K": 0.241, "300 K": 0.245, "400 K": 0.249, "500 K": 0.251, "600 K": 0.252}}, "run_times": ["r²SCAN+rVV10 relaxation, perturbation theory and Allen–Feldman sums in our DFT code (100 atoms): 560 s on 16 vCPUs (AMD EPYC)."]}